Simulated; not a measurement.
{"material": "amorphous SiO₂/largely crystalline HfO₂ with an oxide layer of 50% Po and 50% Zr", "family": "dipole layers between amorphous silica and largely crystalline hafnia", "design": {"dopant": "Zr", "codopant": "Po", "share": 50}, "added_cations_1e14_per_cm2": {"Po": 3.63, "Zr": 3.63}, "method": "Learned potentials made this structure. NEP89 quenched the two films, and PET-MAD relaxed them, and then, with every mass set to 25 u, melted the middle of the stack at 5000 K, held it at 3200 K for 4.5 ps, cooled it to 1400 K in 9 ps and then to 100 K, and relaxed it. r²SCAN at 500 eV (PAW, Γ point, dipole correction) then relaxed it for up to 12 steps, towards 0.12 eV/Å. Atoms tagged 0 stayed where the potentials put them, and those tagged 2 moved as one body. The undoped stacks' and crystalline oxides' values were calculated beforehand in the DFT code, with the same PAW files. A threshold shift is the vacuum step of a blank, which is the same stack with a layer of HfO₂, less this stack's.", "check_against_measurements": "This method missed its check: for six elements, differences between mean shifts were 0.32 V off, where 0.25 was allowed and predicting no change gives 0.44. That supports a large change's direction, and not its size. The other quantities are unchecked. No measured shift was compared for Po. No measured shift was compared for Zr.", "limits": "There is no silicon channel, gate metal or fixed charge, and the layer was put at the interface by hand. The potentials have no explicit long-range electrostatics. PET-MAD's energies favour large dipoles more than r²SCAN's do, so it probably exaggerates differences between layers. The slab's free faces can set its gap. The melt's height is fixed by an assumed volume for each oxide, which the added thickness mostly repeats.", "note": "This is one small glass. Its step scatters from glass to glass by 0.6 to 1.2 V, depending on the layer, so only the mean of many is a prediction. A state's shares are as the DFT code divides it among the atoms, and another division would give other shares.", "zero_of_the_shifts": "The blank only adds HfO₂ to HfO₂, which should shift nothing, yet its vacuum step lies 0.26 ± 0.05 V from that of the stack with no layer, for an unknown cause. So the zero of these shifts is unsure by about that much, and those from the blank were mostly more negative than the measured ones.", "threshold_shift_of_all_cells_V": {"mean": -0.656, "standard_error": 0.065, "cells": 125, "mean_from_the_stack_with_no_layer": -0.385}, "r2SCAN": {"vacuum_step_hafnia_less_silica_eV": -1.814, "slab_gap_eV": 3.98, "highest_filled_state_shares": {"O": 0.89, "Si": 0.01, "Hf": 0.02, "Po": 0.07, "Zr": 0.02}, "lowest_empty_state_shares": {"O": 0.48, "Si": 0.0, "Hf": 0.12, "Po": 0.35, "Zr": 0.05}, "threshold_shift_V": 0.584, "largest_force_left_eV_per_angstrom": 0.448, "dopants": {"Po": {"effective_coordination_number": 4.37, "oxygen_bond_angstrom": 2.132, "share_of_its_oxygens_on_Si": 0.29, "share_of_its_oxygens_on_Hf": 0.71}, "Zr": {"effective_coordination_number": 5.03, "oxygen_bond_angstrom": 2.045, "share_of_its_oxygens_on_Si": 0.06, "share_of_its_oxygens_on_Hf": 0.76}}, "Si_O_Si_bridges": 44, "oxygens_on_one_Si": 8, "O_O_bonds": 0}, "structure_from_the_learned_potentials": {"cell_angstrom": [10.5, 10.5, 29.0], "elements": "O Si O O Si Si O O O O O Si O Si O Si O O Si O O O O Si Si O Si O Si O Si O O O Si Si O O Si O O O Si O Si O Si Si Si O O O Si Si O O O Si O O O O O O O Si O O O O O O O O O Hf Hf O O O O O O O O Hf O O O O O O O Hf O O O O O O Hf Hf O O O O Hf O Hf Hf O O O Hf Hf O O O O Hf O O O Hf O Hf O O O Hf Hf Hf O Hf O Hf O Hf Hf Hf Hf O O Hf O O O O O Po Po O O Zr O O Zr O Po O O O O Po O O Zr Zr", "tags": "100000110010011000101101101111001010101110010001001100001110001000001010212211122222122112221212211112211111122111121221112122222222221111221111111111111111111111111111", "positions_angstrom": [[8.411, 9.25, 9.492], [5.124, 1.172, 6.07], [5.323, 3.706, 8.408], [8.865, 1.651, 5.773], [7.66, 2.62, 6.292], [10.136, 1.412, 6.743], [3.331, 5.307, 16.512], [3.719, 0.431, 10.152], [8.237, 4.099, 6.039], [4.528, 6.225, 8.414], [0.403, 7.957, 12.19], [8.641, 9.618, 7.9], [7.549, 8.554, 5.048], [4.576, 1.424, 11.037], [3.568, 2.603, 11.51], [0.167, 6.698, 8.434], [8.772, 8.165, 7.198], [3.753, 8.69, 8.875], [2.832, 9.943, 9.272], [9.89, 0.076, 7.621], [1.71, 2.242, 13.976], [4.715, 8.789, 17.972], [0.75, 8.021, 7.638], [9.293, 5.797, 10.646], [1.029, 9.403, 11.766], [2.434, 0.303, 7.934], [7.445, 8.275, 10.422], [7.974, 6.751, 10.71], [2.461, 3.734, 10.968], [3.285, 4.488, 9.8], [5.025, 7.752, 8.458], [9.002, 6.321, 5.23], [5.892, 1.89, 10.159], [10.246, 2.674, 7.772], [9.377, 1.246, 11.696], [6.013, 2.256, 8.605], [10.279, 10.433, 11.822], [3.163, 4.462, 7.011], [10.199, 3.021, 9.438], [1.171, 3.093, 10.139], [7.028, 9.022, 11.816], [3.552, 1.296, 5.69], [1.809, 5.321, 6.708], [2.125, 9.79, 12.881], [9.44, 5.14, 6.258], [1.423, 5.681, 8.261], [2.34, 0.419, 6.324], [0.15, 2.691, 14.119], [8.935, 7.883, 5.589], [7.305, 10.165, 7.175], [1.609, 9.445, 10.23], [7.868, 0.939, 12.161], [4.047, 4.688, 8.403], [1.264, 8.144, 6.089], [5.156, 1.198, 7.708], [0.493, 4.634, 5.988], [6.113, 8.034, 9.578], [6.692, 10.426, 12.594], [9.332, 4.374, 9.837], [9.471, 5.82, 7.735], [0.996, 1.225, 5.918], [10.416, 8.448, 5.185], [2.069, 4.6, 12.268], [2.024, 6.709, 5.842], [6.22, 2.295, 5.58], [6.49, 9.203, 6.127], [7.465, 2.416, 7.896], [5.609, 8.139, 6.983], [10.342, 6.844, 9.967], [2.268, 9.375, 5.801], [9.408, 1.806, 10.178], [5.518, 10.246, 5.392], [4.543, 4.999, 23.902], [9.917, 2.07, 15.471], [7.028, 10.248, 22.134], [8.503, 3.248, 23.521], [7.032, 4.984, 18.505], [5.412, 1.569, 20.225], [9.514, 0.04, 17.858], [1.778, 3.245, 22.135], [4.545, 8.497, 23.898], [7.025, 3.249, 22.138], [9.75, 3.257, 21.934], [4.546, 1.498, 23.899], [0.48, 4.868, 20.249], [5.913, 4.999, 22.429], [4.503, 10.25, 21.942], [8.111, 6.727, 17.987], [7.206, 1.445, 16.468], [1.778, 6.745, 22.138], [2.103, 1.493, 23.949], [9.798, 1.5, 23.887], [8.397, 5.098, 20.02], [0.664, 4.996, 22.42], [8.24, 1.605, 20.004], [7.357, 8.5, 23.95], [2.102, 4.993, 23.95], [0.265, 1.394, 20.301], [0.463, 8.85, 20.108], [5.787, 6.902, 15.443], [9.764, 3.099, 19.808], [0.667, 8.494, 22.418], [4.499, 6.75, 21.943], [3.189, 5.106, 19.709], [5.777, 8.315, 20.319], [0.252, 5.488, 17.227], [5.485, 1.086, 15.436], [8.341, 3.293, 18.212], [9.294, 10.373, 19.864], [0.668, 1.494, 22.417], [7.358, 1.497, 23.948], [7.667, 8.755, 16.577], [9.889, 2.374, 12.749], [4.731, 10.109, 19.76], [4.414, 3.448, 19.881], [2.103, 8.496, 23.949], [5.716, 3.455, 18.317], [7.027, 6.748, 22.139], [1.78, 10.246, 22.132], [9.666, 3.913, 16.614], [2.951, 8.021, 15.282], [5.579, 6.489, 18.201], [9.796, 5.001, 23.894], [6.844, 1.736, 18.426], [9.798, 8.497, 23.89], [8.504, 6.746, 23.522], [4.498, 3.254, 21.944], [9.75, 6.749, 21.933], [7.356, 4.998, 23.952], [3.248, 3.244, 23.528], [8.504, 10.247, 23.519], [5.915, 1.498, 22.427], [9.754, 10.249, 21.933], [3.25, 10.244, 23.525], [0.099, 9.473, 15.09], [1.994, 4.647, 17.997], [6.777, 10.268, 18.939], [4.227, 6.839, 19.812], [3.25, 6.744, 23.528], [5.916, 8.499, 22.427], [6.828, 8.326, 18.452], [1.786, 10.09, 17.077], [3.536, 0.541, 15.428], [4.15, 7.15, 16.571], [7.847, 4.88, 16.374], [3.284, 8.558, 20.301], [0.371, 3.169, 18.116], [5.243, 0.611, 12.264], [2.898, 2.867, 18.767], [3.052, 3.785, 14.613], [8.971, 10.433, 15.895], [0.014, 4.255, 14.63], [9.705, 5.366, 12.148], [2.094, 9.718, 14.887], [2.625, 7.096, 18.249], [4.907, 1.095, 17.491], [2.885, 1.293, 17.393], [5.715, 5.066, 20.309], [0.347, 6.338, 13.468], [9.083, 6.892, 14.356], [4.857, 2.828, 14.739], [2.93, 0.286, 19.221], [2.268, 3.076, 16.388], [9.703, 6.654, 19.638], [8.41, 8.45, 19.858], [6.577, 10.352, 14.218], [7.716, 6.816, 15.754], [1.985, 8.986, 18.804]]}, "structure_after_r2SCAN": {"cell_angstrom": [10.5, 10.5, 29.0], "elements": "O Si O O Si Si O O O O O Si O Si O Si O O Si O O O O Si Si O Si O Si O Si O O O Si Si O O Si O O O Si O Si O Si Si Si O O O Si Si O O O Si O O O O O O O Si O O O O O O O O O Hf Hf O O O O O O O O Hf O O O O O O O Hf O O O O O O Hf Hf O O O O Hf O Hf Hf O O O Hf Hf O O O O Hf O O O Hf O Hf O O O Hf Hf Hf O Hf O Hf O Hf Hf Hf Hf O O Hf O O O O O Po Po O O Zr O O Zr O Po O O O O Po O O Zr Zr", "tags": "100000110010011000101101101111001010101110010001001100001110001000001010212211122222122112221212211112211111122111121221112122222222221111221111111111111111111111111111", "positions_angstrom": [[8.442, 9.206, 9.48], [5.124, 1.172, 6.07], [5.323, 3.706, 8.408], [8.865, 1.651, 5.773], [7.66, 2.62, 6.292], [10.136, 1.412, 6.743], [3.824, 5.033, 16.343], [3.792, 0.429, 10.158], [8.237, 4.099, 6.039], [4.528, 6.225, 8.414], [0.816, 7.793, 12.118], [8.641, 9.618, 7.9], [7.549, 8.554, 5.048], [4.663, 1.406, 11.048], [3.662, 2.607, 11.501], [0.167, 6.698, 8.434], [8.772, 8.165, 7.198], [3.753, 8.69, 8.875], [2.879, 9.971, 9.262], [9.89, 0.076, 7.621], [2.144, 2.083, 13.856], [5.076, 8.41, 17.852], [0.75, 8.021, 7.638], [9.322, 5.722, 10.628], [1.209, 9.318, 11.756], [2.434, 0.303, 7.934], [7.488, 8.2, 10.373], [7.99, 6.667, 10.682], [2.507, 3.674, 10.918], [3.301, 4.494, 9.796], [5.025, 7.752, 8.458], [9.002, 6.321, 5.23], [5.958, 1.886, 10.159], [10.246, 2.674, 7.772], [9.56, 1.111, 11.704], [6.013, 2.256, 8.605], [10.36, 10.229, 11.899], [3.163, 4.462, 7.011], [10.246, 2.951, 9.434], [1.244, 3.019, 10.088], [7.11, 8.972, 11.752], [3.552, 1.296, 5.69], [1.809, 5.321, 6.708], [2.353, 9.757, 12.808], [9.44, 5.14, 6.258], [1.423, 5.681, 8.261], [2.34, 0.419, 6.324], [0.593, 2.486, 14.023], [8.935, 7.883, 5.589], [7.305, 10.165, 7.175], [1.651, 9.489, 10.195], [8.036, 0.893, 12.189], [4.047, 4.688, 8.403], [1.264, 8.144, 6.089], [5.156, 1.198, 7.708], [0.493, 4.634, 5.988], [6.13, 7.994, 9.567], [6.836, 10.364, 12.535], [9.366, 4.29, 9.827], [9.471, 5.82, 7.735], [0.996, 1.225, 5.918], [10.416, 8.448, 5.185], [2.069, 4.584, 12.17], [2.024, 6.709, 5.842], [6.22, 2.295, 5.58], [6.49, 9.203, 6.127], [7.465, 2.416, 7.896], [5.609, 8.139, 6.983], [10.346, 6.81, 9.971], [2.268, 9.375, 5.801], [9.553, 1.681, 10.188], [5.518, 10.246, 5.392], [5.29, 4.694, 23.702], [10.389, 1.802, 15.362], [7.774, 9.943, 21.935], [9.249, 2.944, 23.322], [7.666, 4.678, 18.365], [6.098, 1.272, 20.038], [9.895, -0.143, 17.621], [2.525, 2.94, 21.936], [5.292, 8.192, 23.699], [7.772, 2.945, 21.939], [10.497, 2.952, 21.734], [5.293, 1.193, 23.7], [1.252, 4.594, 19.971], [6.66, 4.694, 22.229], [5.25, 9.946, 21.742], [8.764, 6.42, 17.839], [7.693, 1.173, 16.272], [2.525, 6.44, 21.938], [2.85, 1.188, 23.75], [10.544, 1.196, 23.688], [9.157, 4.736, 19.798], [1.411, 4.691, 22.221], [8.912, 1.204, 19.824], [8.104, 8.195, 23.75], [2.849, 4.688, 23.751], [0.993, 1.115, 20.091], [1.174, 8.529, 19.851], [6.238, 6.583, 15.204], [10.365, 2.755, 19.646], [1.414, 8.19, 22.219], [5.246, 6.446, 21.744], [3.919, 4.799, 19.606], [6.448, 8.017, 20.118], [0.716, 5.259, 17.352], [5.872, 0.953, 15.364], [8.939, 2.953, 18.057], [10.106, 10.052, 19.643], [1.415, 1.19, 22.218], [8.105, 1.193, 23.749], [8.169, 8.454, 16.382], [10.225, 2.214, 12.701], [5.331, 9.821, 19.598], [5.094, 3.131, 19.699], [2.85, 8.192, 23.75], [6.354, 3.156, 18.122], [7.774, 6.443, 21.94], [2.527, 9.941, 21.933], [10.22, 3.622, 16.506], [3.434, 7.805, 15.174], [6.244, 6.221, 17.979], [10.543, 4.696, 23.695], [7.472, 1.406, 18.253], [10.545, 8.192, 23.69], [9.25, 6.442, 23.323], [5.245, 2.949, 21.744], [10.497, 6.444, 21.734], [8.103, 4.693, 23.752], [3.995, 2.939, 23.328], [9.251, 9.942, 23.32], [6.662, 1.193, 22.228], [10.5, 9.944, 21.734], [3.997, 9.94, 23.326], [0.557, 9.225, 15.04], [2.566, 4.384, 18.024], [7.181, 9.958, 18.6], [4.898, 6.562, 19.634], [3.997, 6.44, 23.328], [6.663, 8.194, 22.228], [7.522, 8.034, 18.333], [2.248, 9.836, 17.0], [3.912, 0.4, 15.33], [4.685, 6.875, 16.384], [8.411, 4.564, 16.238], [3.924, 8.23, 20.19], [0.962, 2.852, 17.97], [5.393, 0.608, 12.261], [3.477, 2.6, 18.704], [3.489, 3.602, 14.593], [9.372, 10.156, 15.692], [0.504, 4.05, 14.579], [9.805, 5.314, 12.112], [2.527, 9.502, 14.796], [3.178, 6.658, 18.154], [5.363, 0.89, 17.358], [3.326, 1.05, 17.32], [6.445, 4.754, 20.112], [0.705, 6.117, 13.263], [9.54, 6.729, 14.309], [5.328, 2.734, 14.712], [3.534, -0.024, 19.093], [2.739, 2.853, 16.312], [10.446, 6.261, 19.319], [9.108, 8.26, 19.575], [6.788, 10.136, 14.138], [8.164, 6.493, 15.61], [2.716, 8.62, 18.588]]}, "run_times": ["melt and quench of 2 cells with the learned potential PET-MAD, 64 runs (168 atoms): 2,238 to 5,325 s each on 4 vCPUs (AMD EPYC, Intel Xeon).", "r²SCAN relaxation, 127 runs (168 atoms): 553 to 5,381 s each on 16 vCPUs (AMD EPYC, Intel Xeon).", "HSE06 single point, 4 runs (168 atoms): 785 to 1,457 s each on 16 vCPUs (AMD EPYC, Intel Xeon)."]}